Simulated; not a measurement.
{"formula": "K2MgB4N4H20", "space_group": "I4_1/a", "property": "Seebeck coefficient against doping and temperature", "of": {"carriers": "electrons"}, "method": {"name": "Boltzmann equation at a constant relaxation time, on r²SCAN's bands with spin–orbit coupling", "program": "The DFT code and BoltzTraP2 26.3.1", "known_error": "In our only tests with gaps over 1 eV in r²SCAN, on three oxides and TiCoSb, whose gaps reach 2.2 eV, it fell short of all 14 measured coefficients, typically by a third."}, "notes": ["BoltzTraP2 interpolated the bands from 56 k-points that symmetry leaves distinct, and misses further points near the edges by about 2 meV.", "Each mass is that of one parabolic band with as many electrons and the same conductivity or Seebeck coefficient.", "The values without an axis are for grains of all orientations side by side.", "While one sign of carrier conducts, the coefficient depends on how the relaxation time changes with energy, and not on its length. The second set of values has scattering in proportion to the density of states, which in doped crystals missed measurements by more, nearly always falling short, and sometimes had the wrong sign.", "The highest power factor is sought among the dopings of 10¹⁷ to 10²¹ per cm³ that give the coefficient the carriers' own sign, and leave the Fermi level within 0.5 eV of the gap.", "Doping only moves the Fermi level in the static crystal's bands, which is crude at 10²¹ per cm³. Phonon drag and polarons are left out, and whether the crystal can be so doped or so heated isn't calculated.", "The remaining notes are on the crystal's structure and ground state.", "The gap in r²SCAN is typically 20 to 30% too narrow, by our tests."], "values": {"net_doping_per_cm3": [1e+18, 1e+19, 1e+20, 1e+21], "seebeck_coefficient_microvolt_per_K": {"300 K": [-500, -304, -129, -27], "600 K": [-591, -393, -203, -44], "900 K": [-637, -439, -244, -63]}, "seebeck_coefficient_with_scattering_by_density_of_states_microvolt_per_K": {"300 K": [-447, -253, -88, 1], "600 K": [-535, -338, -152, -6], "900 K": [-584, -386, -193, -25]}, "seebeck_coefficient_by_axis_microvolt_per_K": {"a": {"300 K": [-499, -303, -128, -29], "600 K": [-590, -392, -203, -48], "900 K": [-638, -440, -246, -69]}, "c": {"300 K": [-502, -306, -130, -25], "600 K": [-592, -394, -204, -39], "900 K": [-636, -438, -242, -55]}}, "conductivity_over_relaxation_time_1e18_per_ohm_m_s": {"300 K": [0.026, 0.26, 2.5, 19], "600 K": [0.024, 0.24, 2.3, 16], "900 K": [0.021, 0.21, 2.0, 14]}, "conductivity_over_relaxation_time_by_axis_1e18_per_ohm_m_s": {"a": {"300 K": [0.022, 0.22, 2.1, 15], "600 K": [0.02, 0.2, 1.9, 13], "900 K": [0.017, 0.17, 1.7, 12]}, "c": {"300 K": [0.035, 0.35, 3.4, 25], "600 K": [0.032, 0.32, 3.1, 22], "900 K": [0.028, 0.28, 2.7, 19]}}, "fermi_level_above_the_conduction_band_bottom_eV": {"300 K": [-0.08, -0.02, 0.06, 0.29], "600 K": [-0.23, -0.11, 0.03, 0.27], "900 K": [-0.4, -0.22, -0.02, 0.25]}, "conductivity_mass_in_electron_masses": {"300 K": [1.1, 1.1, 1.1, 1.5], "600 K": [1.2, 1.2, 1.2, 1.7], "900 K": [1.3, 1.3, 1.4, 2.0]}, "seebeck_mass_in_electron_masses": {"300 K": [1.1, 1.1, 1.1, 0.91], "600 K": [1.1, 1.1, 1.1, 0.74], "900 K": [1.0, 1.0, 1.0, 0.72]}, "highest_power_factor_over_relaxation_time_1e10_W_per_m_K2_s": {"300 K": 4.2, "600 K": 10, "900 K": 14}, "doping_at_that_power_factor_per_cm3": {"300 K": 9e+19, "600 K": 2e+20, "900 K": 2e+20}, "seebeck_coefficient_at_that_power_factor_microvolt_per_K": {"300 K": -136, "600 K": -152, "900 K": -173}, "gap_of_these_bands_eV": 5.37}, "structure": {"origin_choice": 2, "cell": {"a": 9.523, "c": 13.433}, "sites": [["K", "8c", 0, 0, 0], ["Mg", "4b", 0, 0.25, 0.625], ["B", "16f", 0.0217, -0.0092, 0.7545], ["N", "16f", 0.1114, 0.1211, 0.7217], ["H", "16f", -0.0072, 0.0906, 0.316], ["H", "16f", 0.076, 0.4257, 0.1765], ["H", "16f", 0.0717, 0.3872, 0.4669], ["H", "16f", 0.095, 0.4704, 0.7822], ["H", "16f", 0.1596, 0.4557, 0.5564]], "relaxed_in": "r²SCAN", "starting_structure": "a measured one from the Crystallography Open Database"}, "ground_state": {"method": "r²SCAN", "program": "dft", "energy_above_hull_meV_per_atom": 34, "magnetic_order": "none"}, "notes_on_the_results": {"notes": ["The bands have a gap of 5.37 eV, against a gap of 5.38 eV without spin–orbit coupling.", "Within 0.3 eV of their bottom, the conduction bands have minima at Γ (one valley)."]}, "run_times": {"this_property": ["r²SCAN+SOC single point with band energies, 2 runs (62 atoms, 16 k-points): 25 s (bands at 14 k-points) and 83 s (bands at 78 k-points) on 16 vCPUs (Intel Xeon).", "BoltzTraP2, band interpolation and Boltzmann transport (62 atoms, 19 bands, 56 irreducible k-points): 3 s on 4 vCPUs (AMD EPYC).", "BoltzTraP2, band interpolation and search for valleys (62 atoms, 19 bands, 56 irreducible k-points): 2 s on 4 vCPUs (AMD EPYC).", "Together these used 29 vCPU-minutes."]}}